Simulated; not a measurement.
{"formula": "C9H11N3O3S2", "space_group": "P-1", "property": "orbital make-up of the electronic states", "method": {"name": "r²SCAN+rVV10, with Löwdin's projections of the states", "program": "our DFT code", "known_error": "In our tests on 61 crystals, our DFT code and VASP agreed within 0.05 eV on a centre and 1 point on a share nine times in ten, but another choice of orbitals often changes a share by 10 to 60% of itself, and typically moves a centre by 0.1 eV, or by 0.3 for an early metal's d and 0.7 for a metal's p."}, "notes": ["Our DFT code projects the states on free atoms' orbitals, made orthogonal by Löwdin's method, and our own script averages over energy, so counts and shares are approximate.", "A shell's centre is the mean energy of the middle 80% of its filled states, over all its element's atoms, and its marks are the means around their 10% and 90% points. Its count includes its share of the bonds, so a formally empty shell has one too.", "What a shell has below the lowest energy that is counted, as in the 2s bands of N, O and F, is left out, so its count can be short.", "Energies are from the valence-band top, and states are counted down to −12 eV. A shell may have gaps between its marks, so its centre is a mean and needn't be a level. Weight in a distant band can pull a mark far out, and the centre too.", "The shares of the highest filled and the lowest empty state are means over any states that are degenerate with them. Those within 0.3 eV can differ, since a flatter band nearby can outweigh that state.", "The rest of the states lies in shells that aren't named, such as most elements' outer s, or in no orbital, as between the atoms.", "The remaining notes are on the crystal's structure and ground state.", "In a crystal of molecules, the gap in r²SCAN+rVV10 was typically 35 to 45% narrower than by G₀W₀ in our tests."], "structure": {"cell": {"a": 8.317, "b": 8.3, "c": 8.957, "alpha": 87.09, "beta": 74.63, "gamma": 64.71}, "sites": [["C", "2i", 0.0063, 0.2663, 0.464], ["C", "2i", 0.0167, 0.6905, 0.2863], ["C", "2i", 0.1014, 0.666, 0.1267], ["C", "2i", 0.1607, 0.2775, 0.4845], ["C", "2i", 0.2717, 0.6668, 0.0752], ["C", "2i", 0.2757, 0.7181, 0.3369], ["C", "2i", 0.3589, 0.6926, 0.1812], ["C", "2i", 0.3685, 1.0077, 0.8575], ["C", "2i", 0.4622, 0.0371, 0.2783], ["H", "2i", 0.0306, 0.6484, 0.048], ["H", "2i", 0.2453, 0.4696, 0.6834], ["H", "2i", 0.264, 0.9792, 0.8274], ["H", "2i", 0.3063, 0.1498, 0.8929], ["H", "2i", 0.3387, 0.6486, 0.952], ["H", "2i", 0.3546, 0.6124, 0.6513], ["H", "2i", 0.3339, 0.7424, 0.4233], ["H", "2i", 0.3536, 0.0173, 0.2469], ["H", "2i", 0.4043, 0.9344, 0.9574], ["H", "2i", 0.4934, 0.693, 0.1403], ["H", "2i", 0.493, 0.9628, 0.3793], ["O", "2i", 0.0762, 0.9164, 0.7044], ["O", "2i", 0.0979, 0.2599, 0.1749], ["O", "2i", 0.4754, 0.2974, 0.433], ["N", "2i", 0.1076, 0.7145, 0.3876], ["N", "2i", 0.147, 0.3046, 0.6351], ["N", "2i", 0.2409, 0.5915, 0.7073], ["S", "2i", 0.048, 0.757, 0.7059], ["S", "2i", 0.3593, 0.2729, 0.3405]], "relaxed_in": "r²SCAN+rVV10", "starting_structure": "a measured one from the Crystallography Open Database"}, "values": {"filled_shells": {"C 2p": {"electrons_per_atom": 2.8, "centre_eV": -4.97, "lower_mark_eV": -9.1, "upper_mark_eV": -1.2}, "H 1s": {"electrons_per_atom": 0.6, "centre_eV": -5.85, "lower_mark_eV": -10.0, "upper_mark_eV": -3.1}, "O 2p": {"electrons_per_atom": 4.8, "centre_eV": -3.46, "lower_mark_eV": -6.9, "upper_mark_eV": -1.3}, "N 2p": {"electrons_per_atom": 3.6, "centre_eV": -5.07, "lower_mark_eV": -9.7, "upper_mark_eV": -1.5}, "S 3p": {"electrons_per_atom": 2.1, "centre_eV": -5.9, "lower_mark_eV": -9.2, "upper_mark_eV": -1.6}}, "shares_within_0.3_eV_of_the_valence_band_top_percent": {"C 2p": 56, "O 2p": 18, "N 2p": 12, "S 3p": 8, "H 1s": 1, "the rest": 4}, "shares_within_0.3_eV_of_the_conduction_band_bottom_percent": {"C 2p": 81, "N 2p": 11, "S 3p": 1, "H 1s": 1, "the rest": 6}, "shares_of_the_highest_filled_state_percent": {"C 2p": 64, "N 2p": 18, "O 2p": 12, "S 3p": 3, "H 1s": 1, "the rest": 2}, "shares_of_the_lowest_empty_state_percent": {"C 2p": 80, "N 2p": 12, "S 3p": 1, "O 2p": 1, "the rest": 6}}, "ground_state": {"method": "r²SCAN+rVV10", "program": "our DFT code", "energy_above_hull_meV_per_atom": 263, "magnetic_order": "none"}, "notes_on_the_results": {"notes": ["The remaining notes are on the crystal's structure and ground state.", "Its volume ends 6% smaller than in the measured structure from which it began. The calculation leaves out thermal and zero-point expansion."]}, "run_times": {"this_property": ["Our DFT code, r²SCAN+rVV10 single point with density of states (56 atoms, 48 k-points, 448-point k-mesh for the density of states): 4.6 min on 16 vCPUs (Intel Xeon)."]}}